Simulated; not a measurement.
{"formula": "BiCuS2", "space_group": "Pnma", "property": "phonon spectrum", "method": {"name": "harmonic phonons by finite displacements in r²SCAN+rVV10", "program": "The DFT code for the forces and phonopy 4.13 for the interpolation, with our own scripts for the force constants and sums", "known_error": "In our tests of r²SCAN on insulators without moments, the highest optical frequency at Γ, without any longitudinal shift, was typically 1.3% from the measured one (91 crystals) and the entropy at 298 K 1.2% (62), with nine in ten within about 6 and 4%, but one soft polar mode was 30% too low."}, "notes": ["The force constants are from frozen waves at 8 distinct wavevectors, on a superlattice that is at least 7 Å across.", "The LO–TO splitting is from Born charges and ε∞ found by perturbation theory with r²SCAN.", "The sums over the modes are given whether or not the crystal survives to each temperature, and leave out anharmonicity and thermal expansion.", "An instability between the calculated wavevectors could be missed, as could a weak one to a uniform strain.", "The Debye temperature is that of a Debye spectrum with the same mean frequency, and can lie far from the usual one, which rests on the sound waves.", "The dispersion's lines are in the reciprocal axes of the conventional cell, and run from Γ up to the wave that doubles the primitive cell. A point with * is interpolated, which is least sure for the lowest branches, and can make a real mode imaginary. At ζ = 0 the longitudinal modes have their shift for that direction. On a superlattice under 10 Å across, a low mode with * can be off by half or more, as one was in our test of HfVGe. Here the interpolation may well make the lowest modes too soft.", "Wavevectors q are in the reciprocal axes of the conventional cell.", "The vibrations are calculated without spin–orbit coupling, which can shift them with such heavy atoms.", "The remaining notes are on the crystal's structure and ground state.", "r²SCAN+rVV10 puts Cu's and Ag's filled d levels too high, so such a compound's gap is typically 0.6 to 1.1 eV too narrow, and can close.", "With spin–orbit coupling a gap in r²SCAN+rVV10 is usually too narrow, so it needn't be nearer the real one than the gap without."], "caution": "Some of these results are doubtful; see the notes after them.", "structure": {"cell": {"a": 6.18, "b": 3.891, "c": 14.362}, "sites": [["Bi", "4c", 0.2323, 0.25, 0.0623], ["Cu", "4c", 0.2443, 0.25, 0.8285], ["S", "4c", 0.1389, 0.25, 0.4011], ["S", "4c", 0.377, 0.25, 0.6804]], "relaxed_in": "r²SCAN+rVV10", "starting_structure": "a measured one from the Crystallography Open Database"}, "values": {"has_imaginary_modes": false, "highest_frequency_cm-1": 329, "optical_frequencies_at_gamma_cm-1": [25, 35, 36, 38, 40, 54, 55, 57, 60, 61, 66, 69, 77, 86, 88, 113, 117, 126, 134, 138, 138, 166, 170, 178, 187, 189, 203, 210, 230, 232, 241, 244, 248, 250, 250, 268, 272, 295, 297, 300, 300, 307, 312, 323, 329], "frequencies_at_zone_boundary_cm-1": {"q = (0, 0, 1/2)": [20, 20, 20, 20, 36, 36, 40, 40, 58, 58, 59, 59, 63, 63, 65, 65, 87, 87, 116, 116, 130, 130, 139, 139, 171, 171, 192, 192, 199, 199, 213, 213, 244, 244, 246, 246, 247, 247, 271, 271, 297, 297, 300, 300, 310, 310, 327, 327], "q = (1/2, 0, 0)": [36, 36, 37, 37, 38, 38, 55, 55, 59, 59, 62, 62, 67, 67, 67, 67, 95, 95, 108, 108, 133, 133, 140, 140, 169, 169, 182, 182, 197, 197, 220, 220, 231, 231, 255, 255, 265, 265, 265, 265, 294, 294, 299, 299, 318, 318, 322, 322], "q = (1/2, 0, 1/2)": [36, 36, 37, 37, 44, 44, 54, 54, 60, 60, 63, 63, 65, 65, 65, 65, 95, 95, 106, 106, 136, 136, 138, 138, 175, 175, 179, 179, 206, 206, 207, 207, 236, 236, 254, 254, 265, 265, 266, 266, 295, 295, 297, 297, 319, 319, 322, 322], "q = (0, 1/2, 0)": [44, 44, 49, 49, 57, 57, 60, 60, 66, 66, 72, 72, 86, 86, 93, 93, 109, 109, 111, 111, 119, 119, 136, 136, 173, 173, 177, 177, 236, 236, 246, 246, 254, 254, 266, 266, 278, 278, 283, 283, 291, 291, 300, 300, 301, 301, 309, 309], "q = (0, 1/2, 1/2)": [46, 46, 47, 47, 56, 56, 62, 62, 64, 64, 71, 71, 86, 86, 93, 93, 108, 108, 114, 114, 118, 118, 136, 136, 170, 170, 179, 179, 239, 239, 245, 245, 254, 254, 268, 268, 275, 275, 284, 284, 291, 291, 299, 299, 301, 301, 309, 309], "q = (1/2, 1/2, 0)": [47, 47, 47, 47, 56, 56, 56, 56, 70, 70, 70, 70, 77, 77, 77, 77, 116, 116, 116, 116, 133, 133, 133, 133, 170, 170, 170, 170, 233, 233, 233, 233, 260, 260, 260, 260, 268, 268, 268, 268, 302, 302, 302, 302, 307, 307, 307, 307], "q = (1/2, 1/2, 1/2)": [47, 47, 47, 47, 57, 57, 57, 57, 69, 69, 69, 69, 77, 77, 77, 77, 117, 117, 117, 117, 133, 133, 133, 133, 169, 169, 169, 169, 234, 234, 234, 234, 260, 260, 260, 260, 268, 268, 268, 268, 302, 302, 302, 302, 307, 307, 307, 307]}, "dispersion_cm-1": {"(ζ, 0, 0)": {"ζ = 0": [0, 0, 0, 25, 35, 36, 38, 40, 54, 55, 57, 60, 61, 66, 69, 78, 86, 88, 113, 117, 126, 134, 138, 138, 166, 170, 178, 189, 190, 203, 210, 230, 232, 241, 248, 250, 250, 259, 268, 272, 297, 300, 300, 305, 307, 312, 323, 329], "ζ = 1/4*": [23, 23, 31, 37, 38, 40, 46, 50, 54, 58, 58, 62, 64, 67, 67, 73, 83, 92, 107, 118, 130, 136, 137, 139, 168, 168, 181, 185, 191, 201, 214, 227, 230, 237, 251, 253, 257, 261, 267, 271, 297, 298, 301, 301, 310, 314, 323, 327], "ζ = 1/2": [36, 36, 37, 37, 38, 38, 55, 55, 59, 59, 62, 62, 67, 67, 67, 67, 95, 95, 108, 108, 133, 133, 140, 140, 169, 169, 182, 182, 197, 197, 220, 220, 231, 231, 255, 255, 265, 265, 265, 265, 294, 294, 299, 299, 318, 318, 322, 322]}, "(0, ζ, 0)": {"ζ = 0": [0, 0, 0, 25, 35, 36, 38, 40, 54, 57, 60, 61, 66, 69, 69, 77, 86, 88, 113, 117, 126, 134, 138, 138, 166, 170, 178, 187, 203, 210, 230, 232, 241, 243, 244, 248, 250, 264, 268, 272, 295, 297, 300, 300, 307, 312, 323, 329], "ζ = 1/4*": [18, 36, 42, 44, 46, 55, 56, 64, 64, 67, 72, 73, 83, 84, 85, 85, 93, 94, 112, 112, 123, 123, 134, 136, 168, 172, 174, 174, 230, 231, 248, 249, 251, 253, 254, 254, 260, 264, 274, 275, 290, 290, 297, 301, 304, 306, 314, 318], "ζ = 1/2": [44, 44, 49, 49, 57, 57, 60, 60, 66, 66, 72, 72, 86, 86, 93, 93, 109, 109, 111, 111, 119, 119, 136, 136, 173, 173, 177, 177, 236, 236, 246, 246, 254, 254, 266, 266, 278, 278, 283, 283, 291, 291, 300, 300, 301, 301, 309, 309]}, "(0, 0, ζ)": {"ζ = 0": [0, 0, 0, 25, 35, 36, 38, 40, 54, 55, 57, 60, 61, 66, 69, 77, 86, 88, 113, 117, 126, 134, 138, 138, 166, 178, 187, 189, 196, 203, 210, 230, 232, 241, 244, 248, 250, 250, 268, 272, 295, 297, 300, 304, 307, 312, 323, 329], "ζ = 1/4*": [11, 12, 21, 24, 30, 36, 37, 48, 51, 56, 60, 60, 61, 65, 67, 73, 86, 87, 114, 117, 127, 132, 139, 139, 167, 176, 189, 192, 195, 206, 207, 222, 239, 243, 245, 247, 249, 249, 269, 272, 295, 298, 299, 303, 308, 312, 324, 328], "ζ = 1/2": [20, 20, 20, 20, 36, 36, 40, 40, 58, 58, 59, 59, 63, 63, 65, 65, 87, 87, 116, 116, 130, 130, 139, 139, 171, 171, 192, 192, 199, 199, 213, 213, 244, 244, 246, 246, 247, 247, 271, 271, 297, 297, 300, 300, 310, 310, 327, 327]}}, "density_of_states": {"bin_width_cm-1": 20, "percent_of_modes": [0, 4, 13, 12, 6, 7, 8, 0, 8, 1, 2, 6, 8, 9, 7, 9, 1]}, "mean_frequency_cm-1": 167, "mean_frequency_by_element_cm-1": {"Bi": 77, "Cu": 116, "S": 238}, "debye_temperature_of_the_mean_frequency_K": 321, "widest_gap_cm-1": 26, "branch_groups": [{"branches": 24, "range_cm-1": [0, 140], "kinetic_energy_percent": {"Bi": 47, "Cu": 43}}, {"branches": 24, "range_cm-1": [166, 329], "kinetic_energy_percent": {"S": 90}}], "zero_point_energy_meV_per_atom": 31.1, "vibrational_free_energy_meV_per_atom": {"50 K": 30, "100 K": 25, "200 K": 2, "298 K": -31, "600 K": -175, "1000 K": -424}, "vibrational_entropy_J_per_K_mol_atoms": {"50 K": 6.1, "100 K": 14.6, "200 K": 27.7, "298 K": 36.7, "600 K": 53.5, "1000 K": 66.1}, "isochoric_heat_capacity_J_per_K_mol_atoms": {"50 K": 8.9, "100 K": 15.7, "200 K": 21.5, "298 K": 23.3, "600 K": 24.5, "1000 K": 24.8}, "isochoric_specific_heat_at_298_K_J_per_g_K": 0.277, "mean_on_site_force_constant_N_per_m": {"Bi": 113, "Cu": 63, "S": 116}, "rms_displacement_along_one_axis_at_298_K_Å": null, "rms_displacement_along_one_axis_at_0_K_Å": null, "rms_displacement_by_axis_at_298_K_Å": null}, "measured": ["Measured: standard entropy 156 J/(mol K) (298 K, EMF).", "Measured: standard entropy 160 J/(mol K), or 39 J/(K·mol of atoms) (298 K, EMF with a Cu+ solid electrolyte)."], "ground_state": {"method": "r²SCAN+rVV10", "program": "dft", "energy_above_hull_meV_per_atom": 0, "magnetic_order": "none"}, "notes_on_the_results": {"notes": ["No mode is imaginary at the wavevectors that were calculated. Between them the interpolation dips to 9i cm⁻¹ in a few modes, which is probably its own error. Calculated directly at q = (0, 1/8, 0), where it gave 9i, the lowest mode is 21 cm⁻¹.", "The optical frequencies at Γ are without the shift of the longitudinal modes, which takes none above the highest.", "The zone's boundary is listed only where a wave doubles the cell. The softest mode there has 76% of its kinetic energy on Bi, 13% on S and 10% on Cu, and moves the atoms mostly along b. Bi moves furthest.", "The displacements are unsettled and may be far off, and the sums at 50 to 200 K are less sure than the rest, since they rest on the longest waves, which the interpolation makes too soft."]}, "run_times": {"this_property": ["r²SCAN+rVV10 single point, 73 runs: from 10 s (16 atoms, 160 k-points) to 12 min (128 atoms, 20 k-points) on 16 vCPUs (AMD EPYC), summing to 2.2 h.", "r²SCAN DFPT permittivity and Born charges with their ground state (16 atoms, 80 k-points, 288-point k-mesh for the density and further k-points of its own for the field's response): 3.4 min on 16 vCPUs (AMD EPYC).", "phonopy, phonon spectrum and thermal properties from given force constants (16 atoms): 4 s on 4 vCPUs (AMD EPYC).", "phonopy, phonon density of states from given force constants (16 atoms): 2 s on 4 vCPUs (AMD EPYC).", "phonopy, phonon dispersion from given force constants (16 atoms): 2 s on 4 vCPUs (AMD EPYC).", "Together these used 36 vCPU-hours."]}}